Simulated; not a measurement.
{"formula": "CuMnSn2Te5", "space_group": "Cmc2_1", "property": "Mössbauer parameters", "of": {"nucleus": "119Sn"}, "method": {"name": "r²SCAN+rVV10", "program": "dft", "known_error": "In our tests its isomer shifts missed 27 measured ones by 0.12 mm/s on average, and its splittings were typically a quarter off, and too large for tin(II)."}, "notes": ["The parameters are for atoms at rest. Velocities are for the γ ray of 23.87 keV. The splitting has the sign of eQVzz, for the excited level's tabulated quadrupole moment Q of −132 mb (Stone, IAEA, INDC(NDS)-0833, 2021). A site's number counts its element's sites in the structure's order.", "The hyperfine field rests on the calculated magnetic order, leaves out its orbital and dipolar parts, and isn't given as a value. At Sb in Pd₂MnSb it was 15% too large (Phys. Rev. C 13, OSTI 7362589).", "The isomer shift is against CaSnO₃ or SnO₂, from the density at the nucleus by a straight line that is fitted to the measured shifts of 27 sites. How well it ranks similar crystals hasn't been tested.", "Spin–orbit coupling is left out, which can move the gradients at and beside Sn and Te. In our tests it moved some heavy elements' by next to nothing, and Bi's in Bi₂Se₃ by over half.", "The gradients are those of the magnetic state, whose order, uneven filling of the orbitals or slight distortion can give a site a gradient or an asymmetry that the structure's symmetry forbids.", "The remaining notes are on the crystal's structure and ground state.", "A non-collinear magnetic order, of which none was calculated, may be lower.", "r²SCAN+rVV10 can give a metal moments that are too large, or that the real one lacks, and can choose the wrong order."], "structure": {"cell": {"a": 4.053, "b": 18.257, "c": 13.663}, "sites": [["Cu", "4a", 0, 0.0857, 0], ["Mn", "4a", 0, 0.2815, 0.4262], ["Sn", "4a", 0, 0.398, 0.1809], ["Sn", "4a", 0, 0.3997, 0.8143], ["Te", "4a", 0, 0.0203, 0.1646], ["Te", "4a", 0, 0.1338, 0.4629], ["Te", "4a", 0, 0.2159, 0.0621], ["Te", "4a", 0, 0.2332, 0.7851], ["Te", "4a", 0, 0.4385, 0.3938]], "relaxed_in": "r²SCAN+rVV10", "starting_structure": "a calculated one from the Alexandria database"}, "values": {"sites": {"Sn1": {"isomer_shift_mm_per_s": 3.36, "quadrupole_splitting_mm_per_s": 0.54, "Vzz_1e21_V_per_m2": -6.13, "asymmetry": 0.64, "Vzz_axis": "at 50° to its shortest bond (to Te)", "contact_hyperfine_field_T": null}, "Sn2": {"isomer_shift_mm_per_s": 2.92, "quadrupole_splitting_mm_per_s": -0.39, "Vzz_1e21_V_per_m2": 4.69, "asymmetry": 0.17, "Vzz_axis": "towards a neighbouring Te", "contact_hyperfine_field_T": null}}, "mean_isomer_shift_mm_per_s": 3.14}, "ground_state": {"method": "r²SCAN+rVV10", "program": "dft", "energy_above_hull_meV_per_atom": 87, "magnetic_order": "ferromagnetic"}, "notes_on_the_results": {"notes": ["At Sn1 the calculation gives a contact hyperfine field of −25.3 T, counted as positive along the crystal's net spin moment.", "At Sn2 the calculation gives a contact hyperfine field of −46.9 T, counted as positive along the crystal's net spin moment.", "By Löwdin's projections, Sn1's valence shell holds 1.86 s and 1.99 p electrons, of which the p orbital along the axis of Vzz holds 0.71 electrons, and the two across it 0.64 each on average; Sn2's valence shell holds 1.73 s and 2.10 p electrons, of which the p orbital along the axis of Vzz holds 0.68 electrons, and the two across it 0.71 each on average. These counts move charge from anions to cations, so they compare only between sites with like neighbours, and to about 0.03 electron. In our tests an imbalance of under 0.2 electron followed the gradient poorly. In a few test crystals an s electron was worth about +3.6 mm/s of shift, and a p electron −0.4."]}, "run_times": {"this_property": ["r²SCAN+rVV10 single point with electric field gradients, 2 runs (18 atoms, spin-polarised): 2.7 min (180 k-points) and 6.1 min (432 k-points) on 16 vCPUs (AMD EPYC).", "r²SCAN+rVV10 single point (18 atoms, 192 k-points, spin-polarised): 4.3 min on 16 vCPUs (AMD EPYC).", "Together these used 3.5 vCPU-hours."]}}